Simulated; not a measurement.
{"formula": "WO(P2O7)", "space_group": "C2/m", "property": "point defect", "of": {"defect": "interstitial Li"}, "method": {"name": "DD-RSH-CAM supercell at one k-point, with the atoms held where r²SCAN+rVV10 left them after a search in PBEsol, and corrected for its size", "program": "VASP 6.6.1, with our DFT code for the band gap and the permittivities, and pydefect 0.10.1 for the correction"}, "notes": ["Charges from +1 to −1 were calculated, in a supercell of 88 atoms whose images lie 9.5 Å apart. There, at one mean-value k-point, away from Γ, VASP relaxed six defect structures with PBEsol, and then, with r²SCAN+rVV10, the best at each charge that the defect held. A relaxation stops, often at its first step in the second functional, once it is predicted to gain under 4 meV more in the first or 8 meV in the second, and that gain is counted. One that runs out of steps may have up to 50 meV left. The size correction (after Kumagai and Oba) uses a static permittivity of 4.6 to 14.0 by axis.", "Only its likeliest places were calculated, so a lower one may have been missed. Only the nearest neighbours are listed, so longer bonds may be left out.", "The remaining notes are on the crystal's structure and ground state.", "The gap in r²SCAN+rVV10 is typically 20 to 30% too narrow, by our tests."], "caution": "Some of these results are doubtful; see the notes after them.", "values": {"host_band_gap_eV": 5.4, "stable_charges": [1, 0], "further_charges_may_be_stable": true, "transition_levels": [{"charges": "+1/0", "above_valence_band_eV": 3.77, "below_conduction_band_eV": 1.62}]}, "structure": {"cell": {"a": 15.392, "b": 5.148, "c": 6.901, "beta": 102.55}, "sites": [["W", "4i", 0.0996, 0, 0.2943], ["P", "4i", 0.3365, 0, 0.9531], ["P", "4i", 0.3406, 0, 0.3866], ["O", "4i", 0.0126, 0, 0.7554], ["O", "4i", 0.2424, 0, 0.3611], ["O", "4i", 0.24, 0, 0.8814], ["O", "4i", 0.3733, 0, 0.1872], ["O", "8j", 0.112, 0.2648, 0.1089], ["O", "8j", 0.1142, 0.2621, 0.5012]], "relaxed_in": "r²SCAN+rVV10", "starting_structure": "a calculated one from the Materials Project"}, "ground_state": {"method": "r²SCAN+rVV10", "program": "our DFT code", "energy_above_hull_meV_per_atom": 0, "magnetic_order": "none"}, "notes_on_the_results": {"notes": ["VASP then ran DD-RSH-CAM on two of the defect's structures and on the perfect cell, with the atoms held. Those are the states that were stable in r²SCAN or might become so, and the hybrid hasn't tested any other charge. The valence-band top is the perfect cell's highest level, moved by r²SCAN's step from its k-point to the true top, and the gap of 5.4 eV is DD-RSH-CAM's by our DFT code. These values leave out spin–orbit coupling, which hardly changes the ground state's gap. DD-RSH-CAM's share of exact exchange falls from 100% at short range to 30% at long range, which is the inverse of the crystal's electronic permittivity, and is half way between at 0.3 Å. Where a band edge is made of d levels whose shell isn't full, DD-RSH-CAM's gap can be far too wide: by 1 to 3 eV in the monoxides from MnO to NiO (Liu et al., 2020, J. Phys.: Condens. Matter 32, 015502). In our tests it is 0.7 eV too wide in TiO₂, whose shell is empty, and in LiCoO₂, whose cobalt has no moment, it is 6.5 eV where HSE06 gives 4.2.", "As the Fermi level rises through the gap, the defect's charge goes from +1 to 0. (+1/0) lies 3.77 eV above the valence-band top and 1.62 eV below the conduction-band bottom. No negative state was found to be stable in the gap (but no starting structure put a second electron into the first one's distortion).", "Counting from the valence-band top, the study from r²SCAN+rVV10's energies, in HSE06's gap of 3.6 eV, has (+1/0) at 2.60 eV. That puts (+1/0) 0.99 eV below HSE06's conduction-band bottom. That study's energy at a charge of 0 isn't plain r²SCAN's, whose self-interaction tends to spread a carrier. The trapped electron's energy is taken from its orbital, as calculated in the same structure without that carrier.", "At a charge of +1, it has 4 O at 1.83 to 2.07 Å. At a charge of 0, with one unpaired electron and 79% of the atoms' spin on one W, it has 4 O at 1.83 to 2.02 Å.", "At a charge of 0, DD-RSH-CAM leaves a force of 0.7 eV/Å, net of any in the perfect cell, on an atom, so that state might gain up to some tenths of an eV by relaxing. With self-interaction taken out, the study in r²SCAN traps an electron 0.99 eV from the conduction-band bottom, at a charge of 0. Methods can differ by half an eV or more on such a carrier, even on one structure."], "on_the_method": {"known_error": "This sort of defect wasn't checked systematically, but donors' levels deeper than 0.1 eV were 0.4 eV from measured ones on average, and anion vacancies' 0.2 eV."}}, "run_times": {"this_property": ["Our DFT code, r²SCAN DFPT permittivity and Born charges with their ground state (22 atoms, 72 k-points, further k-points of its own for the field's response): 36 s on 16 vCPUs (AMD EPYC).", "Our DFT code, RPA@r²SCAN dielectric matrix at one q-point with its ground state (22 atoms, 4 k-points, 1,113 empty bands, 150 eV screening cutoff): 32 s on 16 vCPUs (AMD EPYC).", "Our DFT code, DD-RSH-CAM single point (22 atoms, 48 k-points): 2.5 min on 16 vCPUs (AMD EPYC).", "Our DFT code, DD-RSH-CAM's screened stand-in single point with band energies (22 atoms, 48 k-points, bands at 2 k-points): 2.9 min on 16 vCPUs (AMD EPYC).", "Our DFT code, r²SCAN single point (22 atoms, 48 k-points): 15 s on 4 vCPUs (AMD EPYC).", "Our DFT code, r²SCAN single point (22 atoms, 144 k-points): 9 s on 16 vCPUs (AMD EPYC).", "Our DFT code, r²SCAN single point with band energies, 2 runs (22 atoms, 48 k-points): 7 s (bands at 38 k-points) and 10 s (bands at 78 k-points) on 16 vCPUs (AMD EPYC).", "Our DFT code, HSE06 single point with band energies (22 atoms, 48 k-points, bands at 2 k-points): 2.2 min on 16 vCPUs (AMD EPYC).", "Our DFT code, r²SCAN single point with band energies (22 atoms, 100 k-points, bands at 4 k-points): 8 s on 16 vCPUs (AMD EPYC).", "Our DFT code, r²SCAN DFPT Γ-point phonons, permittivity and Born charges with their ground state (22 atoms, 72 k-points, further k-points of its own for the field's response): 71 s on 16 vCPUs (AMD EPYC).", "pydefect, finite-size charge corrections, 14 runs: 3 to 4 s each on 4 vCPUs (AMD EPYC), summing to 45 s.", "Its runs, timed or not, include those on the perfect crystal, and the semilocal search for the defect's structures."]}}